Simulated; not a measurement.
{"formula": "CdSnP2", "space_group": "I-42d", "property": "point defect", "of": {"defect": "Al on Sn's site"}, "method": {"name": "r²SCAN+rVV10 supercell at one k-point, searched from several starting structures in PBEsol, corrected for its size, and set against HSE06's band edges", "program": "VASP 6.6.1, with our DFT code for the band edges and the permittivity, and pydefect 0.10.1 for the correction", "known_error": "Twenty-four acceptors' levels were 0.26 eV from measured ones on average, and mostly too deep; formation energies were 0.5 eV off for Schottky and Frenkel pairs, nearly all in halides, and a like calculation of neutral oxygen vacancies was 0.8 eV off."}, "notes": ["Charges from +1 to −1 were calculated, in a supercell of 48 atoms whose images lie 11.0 Å apart. There, at one mean-value k-point, away from Γ, VASP relaxed eight defect structures with PBEsol, and then, with r²SCAN+rVV10, the best at each charge that the defect held. A relaxation stops, often at its first step in the second functional, once it is predicted to gain under 4 meV more in the first or 8 meV in the second, and that gain is counted. One that runs out of steps may have up to 50 meV left. The size correction (after Kumagai and Oba) uses a static permittivity of 13.2 to 13.4 by axis.", "Only the nearest neighbours are listed, so longer bonds may be left out."], "caution": "The crystal's structure or ground state is in some doubt; see the notes after the results.", "structure": {"cell": {"a": 5.91, "c": 11.553}, "sites": [["Cd", "4a", 0, 0, 0], ["Sn", "4b", 0, 0, 0.5], ["P", "8d", 0.2571, 0.25, 0.125]], "relaxed_in": "r²SCAN+rVV10", "starting_structure": "a calculated one from the Materials Project"}, "values": {"host_band_gap_eV": 1.2, "stable_charges": [0, -1], "transition_levels": [{"charges": "0/-1", "above_valence_band_eV": 0.03, "below_conduction_band_eV": 1.17, "kind": "shallow acceptor"}], "formation_energy_with_fermi_level_at_valence_band_top_eV": {"+1": 1.17, "0": 0.89, "-1": 0.92}, "formation_energy_with_fermi_level_in_mid_gap_eV": 0.32, "growth_for_these_energies": {"favours_the_defect": "most", "chemical_potentials_from_elements_at_0_K_eV": {"Al": -1.21, "Sn": -0.12}, "in_equilibrium_with": ["solid CdP₂ from the Materials Project", "solid AlP from the Materials Project", "solid Cd₃P₂ from the Materials Project"]}}, "ground_state": {"method": "r²SCAN+rVV10", "program": "our DFT code", "energy_above_hull_meV_per_atom": 0, "magnetic_order": "none"}, "notes_on_the_results": {"notes": ["Aligned by the mean electrostatic potential, HSE06's valence-band top lies 0.24 eV below r²SCAN+rVV10's, and its conduction-band bottom 0.15 eV above r²SCAN+rVV10's, whose gap is 0.81 eV with the supercell's settings. These values leave out spin–orbit coupling, which hardly changes the ground state's gap. Unless it is said below, a deep level stays put while those edges move, so its depth changes by that edge's shift.", "The level (0/−1) is shallow: no deeper state of its hole was found by a search that began in PBEsol, and a hydrogen-like model with a calculated band mass of 0.39 free-electron masses binds it by roughly 0.03 eV. No positive state was found to be stable in the gap (though the crossing (+1/−1) lies only 0.13 eV inside the valence band).", "At a charge of −1, it has 4 P at 2.37 Å, where Sn had 4 P at 2.52 Å.", "At a charge of +1 it or the atoms near it can rearrange, but the best such structure that was found misses being stable by 0.29 eV where it comes nearest: it has 4 P at 2.30 to 2.38 Å, where Sn had 4 P at 2.52 Å, and lies 0.4 Å off the site, and 2 P atoms have moved 0.9 to 1.0 Å off their sites.", "With the Fermi level less than 0.28 eV below the conduction-band bottom its energy is below zero, so it would form until it had pushed the Fermi level back.", "The remaining notes are on the crystal's structure and ground state.", "At its size, the gap in r²SCAN+rVV10 is typically 20 to 40% too narrow, by our tests, and can be under half the real one."]}, "run_times": {"this_property": ["Our DFT code, r²SCAN single point, 2 runs (8 atoms): 8 s (75 k-points) and 13 s (200 k-points) on 4 vCPUs (AMD EPYC).", "Our DFT code, r²SCAN single point with band energies, 3 runs (8 atoms): from 8 s (5×5×5 k-mesh, bands at 4 k-points) to 20 s (147 k-points, bands at 70 k-points) on 4 vCPUs (AMD EPYC), summing to 37 s.", "Our DFT code, HSE06 single point (8 atoms, 75 k-points): 27 s on 16 vCPUs (AMD EPYC).", "Our DFT code, r²SCAN DFPT Γ-point phonons, permittivity and Born charges with their ground state (8 atoms, 147 k-points, 147-point k-mesh for the density and further k-points of its own for the field's response): 46 s on 16 vCPUs (AMD EPYC).", "pydefect, finite-size charge corrections, 7 runs: 2 to 3 s each on 4 vCPUs (AMD EPYC), summing to 16 s.", "Its runs, timed or not, include those on the perfect crystal, and any on an element, but not those behind its hull of competing phases."]}}